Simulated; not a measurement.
{"formula": "CsBiF6", "space_group": "R-3", "property": "spin–orbit splittings at the band edges", "method": {"name": "r²SCAN with spin–orbit coupling", "program": "dft", "known_error": "In our tests on 11 semiconductors with no atom heavier than tellurium, r²SCAN's split-off energies were typically 5% under the measured ones (in Carrier and Wei, arXiv:cond-mat/0403409), while its gaps are usually too narrow, and its spin splittings have had only one test against measurement (Sakano et al., arXiv:1205.3005)."}, "notes": ["The bands, and so the gap, were made self-consistent with spin–orbit coupling, with no atom moved.", "The crystal has an inversion, which with time reversal keeps every level twofold, so no band's spins are split.", "Coordinates of k are in the reciprocal axes of the conventional cell.", "The remaining notes are on the crystal's structure and ground state.", "The gap of a halide in r²SCAN is typically 25 to 35% too narrow, by our tests."], "structure": {"cell": {"a": 7.975, "c": 8.173}, "sites": [["Cs", "3a", 0, 0, 0], ["Bi", "3b", 0, 0, 0.5], ["F", "18f", 0.0503, 0.2229, 0.6456]], "relaxed_in": "r²SCAN", "starting_structure": "a measured one from the Crystallography Open Database"}, "values": {"r²SCAN_gap_without_the_coupling_eV": 3.99, "r²SCAN_gap_with_the_coupling_eV": 4.01, "valence_top_at": "zone-boundary point k = (0.5, 0, 0.5)", "conduction_bottom_at": "Γ", "valence_spin_splitting_meV": 0, "valence_spin_splitting_coefficient_α_eV_Å": 0, "conduction_spin_splitting_meV": 0, "conduction_spin_splitting_coefficient_α_eV_Å": 0}, "ground_state": {"method": "r²SCAN", "program": "dft", "energy_above_hull_meV_per_atom": 0, "magnetic_order": "none"}, "notes_on_the_results": {"notes": ["Without the coupling, neither edge is a threefold level that lies clear of the other bands, so no split-off energy is given."]}, "run_times": {"this_property": ["r²SCAN+SOC single point with band energies (8 atoms, 81 k-points, with a search for the band edges over many further k-points): 8 s on 16 vCPUs (AMD EPYC)."]}}